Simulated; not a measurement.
{"formula": "Y2Co2Cu", "space_group": "Immm", "property": "surface energy and work function", "of": {"face": "(0 0 1)", "termination": "Y, with Co2Cu at 1.65 Å beneath it as cut"}, "method": {"name": "r²SCAN on a slab", "program": "dft", "known_error": "In our r²SCAN tests on four faces of Fe and Ni, work functions were 0.25 to 1.0 eV too low, and Fe's mean surface energy matched measurement; other magnets' are untested."}, "notes": ["The slab was started in the crystal's magnetic order, and no other was tried at the face.", "The surface stress is rough: in our test on one face of a metal, it went from 0.8 to 1.9 N/m with the mesh and the thickness.", "The moments are sizes, for each element's outermost atoms, however deep those lie. Each is within a sphere whose radius is about 0.4 of its atom's shortest bond, so a change in that bond at the face changes the value by that alone.", "The cut breaks 19.0 Y–Co (2.91 Å), 19.0 Y–Cu (3.43 Å) and 19.0 Y–Y (3.40 Å) bonds per nm², for the two new faces together.", "The slab is bare and stoichiometric. A learned potential (PET-OMat) chose its cut and starting positions, from which r²SCAN relaxed it. A reconstruction may have been missed, and no other thickness was tried.", "The remaining notes are on the crystal's structure and ground state.", "r²SCAN puts the magnetic metals Cr, Fe and Co too low in energy beside many of their compounds, so one that has been made can seem unstable, most of all where that element is among its competing phases.", "r²SCAN can give a metal moments that are too large, or that the real one lacks, and can choose the wrong order."], "values": {"surface_energy_J_per_m2": 1.15, "work_function_eV": 2.6, "tensile_surface_stress_averaged_over_directions_N_per_m": 2.2, "outer_atoms_move_out_from_slab_middle_A": {"Y": -0.09}, "moment_within_spheres_of_topmost_atoms_μB": {"Co": 1.55}, "their_moment_within_spheres_in_the_crystal_μB": {"Co": 1.46}}, "structure": {"cell": {"a": 4.381, "b": 4.801, "c": 8.573}, "sites": [["Y", "4i", 0, 0, 0.3078], ["Co", "4g", 0, 0.2546, 0], ["Cu", "2b", 0, 0.5, 0.5]], "relaxed_in": "r²SCAN", "starting_structure": "a calculated one from the Alexandria database", "slab": {"atoms": 20, "thickness_A": 17.1, "surface_cell": {"a": 4.38, "b": 4.8, "gamma": 90.0}}}, "ground_state": {"method": "r²SCAN", "program": "dft", "energy_above_hull_meV_per_atom": 64, "magnetic_order": "antiferromagnetic"}, "run_times": {"this_property": ["The learned potential PET-OMat, first guess at the structure, which DFT may not use (10 atoms): 7 s on 4 vCPUs (Intel Xeon).", "The learned potential PET-OMat, screening and relaxations of candidate slabs, 3 runs (at most 96 atoms): from 45 s (1 face) to 2.6 min (13 faces) on 16 vCPUs, summing to 4.5 min.", "r²SCAN relaxation in a fixed cell (20 atoms, 72 k-points, spin-polarised, cell with vacuum, 5 steps): 3.5 min on 4 vCPUs (Intel Xeon 6975P-C).", "r²SCAN single point, 3 runs (spin-polarised): from 82 s (10 atoms, 1,248 k-points) to 14 min (20 atoms, 156 k-points, cell with vacuum) on 4 vCPUs, summing to 17 min.", "r²SCAN relaxation in a fixed cell, 4 runs (spin-polarised, cell with vacuum): from 3.4 min (40 atoms, 32 k-points, 5 steps) to 5.6 min (30 atoms, 36 k-points, 6 steps) on 16 vCPUs, summing to 17 min.", "r²SCAN single point, 5 runs (spin-polarised): from 57 s (10 atoms, 1,224 k-points) to 6.7 min (40 atoms, 72 k-points, cell with vacuum) on 16 vCPUs, summing to 19 min.", "Together these used 12 vCPU-hours.", "These runs were for 5 cuts of its faces together."]}}